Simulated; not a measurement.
{"formula": "FeAlO(PO4)", "space_group": "P2_1/c", "property": "surface energy and band edges", "of": {"face": "(1 0 0)", "termination": "Fe, with O at 0.49 Å beneath it as cut"}, "method": {"name": "r²SCAN+U (U = 2.5 eV on Fe) on a slab", "program": "dft", "known_error": "Magnets with a gap are untested, and on ten faces of other crystals ionisation energies were on average 0.8 eV too low in r²SCAN and 0.4 eV off in HSE06, and up to 1.7 and 1.1 too low. No slab in those tests had a U."}, "notes": ["Those differ slightly, which adds to the error of any difference between the runs, and can by itself fail a check.", "The slab was started in the crystal's magnetic order, and no other was tried at the face.", "The band edges are the crystal's own, and leave out the face's states in the gap.", "The moments are sizes, for each element's outermost atoms, however deep those lie. Each is within a sphere whose radius is about 0.4 of its atom's shortest bond, so a change in that bond at the face changes the value by that alone.", "The cut breaks 20.7 Fe–O (2.02 to 2.15 Å) bonds per nm², for the two new faces together.", "The slab is bare and stoichiometric. A learned potential (PET-OMat) chose its cut and starting positions, from which r²SCAN+U relaxed it, with its middle held. A reconstruction may have been missed.", "The remaining notes are on the crystal's structure and ground state.", "In our tests on oxides, the gap in r²SCAN with a U missed measured ones by 0.5 eV on average, and was about as often too wide as too narrow.", "r²SCAN+U can choose the wrong magnetic order, or give one to a crystal that really has none."], "caution": "Some of these results are doubtful; see the notes after them.", "values": {"surface_energy_J_per_m2": 0.81, "ionisation_energy_eV": 6.19, "electron_affinity_eV": 2.9, "gap_at_face_eV": 3.07, "empty_surface_states_below_conduction_bottom_eV": 0.21, "tensile_surface_stress_averaged_over_directions_N_per_m": 0.5, "outer_atoms_move_out_from_slab_middle_A": {"Fe": -1.06}, "moment_within_spheres_of_topmost_atoms_μB": {"Fe": 3.35}, "their_moment_within_spheres_in_the_crystal_μB": {"Fe": 3.41}}, "structure": {"cell": {"a": 7.137, "b": 10.545, "c": 5.499, "beta": 98.01}, "sites": [["Fe", "4e", 0.0179, 0.1445, 0.1064], ["Al", "4e", 0.3578, 0.174, 0.5533], ["P", "4e", 0.2218, 0.5975, 0.9317], ["O", "4e", 0.0878, 0.6801, 0.0596], ["O", "4e", 0.1205, 0.5492, 0.683], ["O", "4e", 0.2689, 0.2221, 0.2554], ["O", "4e", 0.2837, 0.0173, 0.5961], ["O", "4e", 0.3954, 0.6757, 0.8899]], "relaxed_in": "r²SCAN+U (U = 2.5 eV on Fe)", "starting_structure": "a calculated one from the Materials Project", "slab": {"atoms": 96, "thickness_A": 21.2, "surface_cell": {"a": 5.5, "b": 10.55, "gamma": 90.0}}}, "ground_state": {"method": "r²SCAN+U", "program": "dft", "energy_above_hull_meV_per_atom": 0, "magnetic_order": "antiferromagnetic", "kind_of_order_is_decided_in_this_method": false}, "notes_on_the_results": {"notes": ["Relaxing moves Fe atoms by up to 2.1 Å, so the values are of a face that has rearranged, and may no longer end as it was cut.", "A calculation of the band edges in HSE06 failed.", "In the slab's middle, the orbitals that have a U started from the crystal's own filling. Near its faces they went on from a thinner slab's, which had started from that too. The free atoms were slightly shaken. Some or all of the outer Fe ions ended in another filling than the crystal's. The outer ions' other fillings weren't searched, and one may lie lower.", "The remaining notes are on the crystal's structure and ground state.", "The magnetic order is undecided, since the lowest states are too close to rank with confidence.", "The gap depends on the order: in r²SCAN+U and on the same k-points, another state, with a net moment of 4.0 μB per formula unit, has a gap that is 0.15 eV narrower."]}, "run_times": {"this_property": ["The learned potential PET-OMat, first guess at the structure, which DFT may not use (32 atoms): 15 s on 4 vCPUs (AMD EPYC).", "The learned potential PET-OMat, screening and relaxations of candidate slabs, 4 runs: from 2.3 min (at most 96 atoms, 1 face) to 11 min (at most 96 atoms, 12 faces) on 16 vCPUs, summing to 23 min.", "r²SCAN+U relaxation in a fixed cell, 9 runs (spin-polarised): from 59 s (32 atoms, 30 k-points, 6 steps) to 5.1 min (96 atoms, 6 k-points, cell with vacuum, 6 steps) on 16 vCPUs (AMD EPYC), summing to 20 min.", "r²SCAN+U single point, 13 runs (spin-polarised): from 17 s (32 atoms, 32 k-points) to 1.8 min (96 atoms, 6 k-points, cell with vacuum) on 16 vCPUs (AMD EPYC), summing to 11 min.", "r²SCAN+U single point with band energies, 5 runs (spin-polarised): from 13 s (32 atoms, 20 k-points, bands at 1 k-point) to 4.6 min (96 atoms, 8 k-points, bands at 22 k-points, cell with vacuum) on 16 vCPUs (AMD EPYC), summing to 11 min.", "HSE06 single point (32 atoms, 20 k-points, spin-polarised): 75 s on 16 vCPUs (AMD EPYC).", "HSE06 single point, unfinished, 2 runs (64 atoms, spin-polarised, cell with vacuum): 6.3 h (6 k-points) and 6.3 h (4 k-points) on 16 vCPUs (AMD EPYC).", "HSE06 single point (32 atoms, 6 k-points, spin-polarised, cell with vacuum): 19 min on 16 vCPUs (AMD EPYC).", "r²SCAN+U relaxation in a fixed cell, with its SCF unconverged (64 atoms, 6 k-points, spin-polarised, cell with vacuum): 11 min on 16 vCPUs (AMD EPYC).", "r²SCAN+U relaxation in a fixed cell (64 atoms, 6 k-points, spin-polarised, cell with vacuum, 7 steps): 32 min on 32 vCPUs (AMD EPYC).", "Together these used 243 vCPU-hours.", "These runs were for 4 cuts of its faces together."]}}